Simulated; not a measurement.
{"formula": "Ta2FePt6", "space_group": "C2/m", "property": "Bader charges", "method": {"name": "r²SCAN, with Bader's analysis of the density", "program": "our DFT code", "known_error": "In our tests on over 100 crystals, our DFT code's and VASP's mean charges of an element differed by 0.01 e in the median, and by about 0.3 e at most, in perchlorates, where our DFT code's match a calculation with all the electrons."}, "notes": ["Sites are numbered by element in the order of the structure's list, and are given only where an element's atoms differ by 0.05 e or more.", "A Bader charge is not an oxidation state: in a salt it's usually smaller, and in an alloy it also counts how the atoms share the space.", "Our own script averages the atoms' charges, and gives any maximum of the density on a bond between two like atoms of a non-metal or metalloid to those atoms.", "Electrons between the atoms, as in an electride, count as an atom's unless the density has a maximum there.", "The values leave out spin–orbit coupling.", "The remaining notes are on the crystal's structure and ground state.", "r²SCAN puts the magnetic metals Cr, Fe and Co too low in energy beside many of their compounds, so one that has been made can seem unstable, most of all where that element is among its competing phases.", "r²SCAN can give a metal moments that are too large, or that the real one lacks, and can choose the wrong order."], "values": {"mean_charges_e": {"Ta": 1.71, "Fe": 0.47, "Pt": -0.65}, "charges_of_unlike_sites_e": {"Pt1": -0.76, "Pt2": -0.6, "Pt3": -0.59}, "mean_basin_volumes_Å3": {"Ta": 11.9, "Fe": 10.5, "Pt": 17.3}}, "structure": {"cell": {"a": 11.969, "b": 3.847, "c": 6.359, "beta": 109.05}, "sites": [["Ta", "4i", 0.4397, 0, 0.6756], ["Fe", "2a", 0, 0, 0], ["Pt", "4i", 0.1012, 0, 0.6702], ["Pt", "4i", 0.2194, 0, 0.3336], ["Pt", "4i", 0.3412, 0, 0.9953]], "relaxed_in": "r²SCAN", "starting_structure": "a calculated one from the Alexandria database"}, "ground_state": {"method": "r²SCAN", "program": "our DFT code", "energy_above_hull_meV_per_atom": 97, "magnetic_order": "antiferromagnetic"}, "run_times": {"this_property": ["Our DFT code, r²SCAN single point with Bader charges (18 atoms, 400 k-points, spin-polarised): 4.7 min on 16 vCPUs (Intel Xeon)."]}}